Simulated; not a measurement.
{"formula": "BaAu2GaSn", "space_group": "I-4m2", "property": "orbital make-up of the electronic states", "method": {"name": "r²SCAN, with Löwdin's projections of the states", "program": "our DFT code", "known_error": "In our tests on 61 crystals, our DFT code and VASP agreed within 0.05 eV on a centre and 1 point on a share nine times in ten, but another choice of orbitals often changes a share by 10 to 60% of itself, and typically moves a centre by 0.1 eV, or by 0.3 for an early metal's d and 0.7 for a metal's p."}, "notes": ["Our DFT code projects the states on free atoms' orbitals, made orthogonal by Löwdin's method, and our own script averages over energy, so counts and shares are approximate.", "A shell's centre is the mean energy of the middle 80% of its filled states, over all its element's atoms, and its marks are the means around their 10% and 90% points. Its count includes its share of the bonds, so a formally empty shell has one too.", "Energies are from the Fermi level, and states are counted down to −12 eV, or −17 for Ba 5p, Ga 4s, Ga 4p, Sn 5s and Sn 5p. A shell may have gaps between its marks, so its centre is a mean and needn't be a level. Weight in a distant band can pull a mark far out, and the centre too.", "Densities of states are of both spins, and are converged to about 5%, except beside narrow peaks and in dips. Those at the Fermi level are averaged over about 0.1 eV, so beside a steep edge they take in its tail.", "The rest of the states lies in shells that aren't named, such as most elements' outer s, or in no orbital, as between the atoms. Most metals' empty p shells aren't projected on, so their neighbours' counts and shares take in part of that weight.", "The empty d shell of Ba is projected on for the shares, and not for the counts.", "The d shell of Ba is wide enough to take in part of the neighbours' states, so its weight at the Fermi level can be too high.", "These states are calculated without spin–orbit coupling, which would split Au 5d, Ba 5p and Sn 5p."], "caution": "The crystal's structure or ground state is in some doubt; see the notes after the results.", "values": {"filled_shells": {"Ba 5p": {"electrons_per_atom": 6.0, "centre_eV": -13.61, "lower_mark_eV": -13.7, "upper_mark_eV": -13.1}, "Au 5d": {"electrons_per_atom": 9.6, "centre_eV": -4.82, "lower_mark_eV": -5.8, "upper_mark_eV": -3.5}, "Ga 4s": {"electrons_per_atom": 1.5, "centre_eV": -5.76, "lower_mark_eV": -8.7, "upper_mark_eV": -1.5}, "Ga 4p": {"electrons_per_atom": 2.3, "centre_eV": -3.05, "lower_mark_eV": -7.9, "upper_mark_eV": -0.3}, "Sn 5s": {"electrons_per_atom": 1.6, "centre_eV": -7.28, "lower_mark_eV": -9.5, "upper_mark_eV": -2.0}, "Sn 5p": {"electrons_per_atom": 3.0, "centre_eV": -3.07, "lower_mark_eV": -7.0, "upper_mark_eV": -0.4}}, "states_at_the_fermi_level_per_eV_per_atom": 0.46, "mean_states_per_eV_per_atom_in_ranges_from_the_fermi_level": {"−1.5 to 0 eV": 0.47, "−0.3 to 0 eV": 0.47, "0 to 0.3 eV": 0.44, "0 to 1.5 eV": 0.37}, "shares_at_the_fermi_level_percent": {"Ba 5d": 25, "Ga 4p": 24, "Sn 5p": 22, "Au 5d": 9, "Ga 4s": 4, "Sn 5s": 2, "the rest": 14}, "states_at_the_fermi_level_per_eV_per_atom_of_its_element": {"Ba 5d": 0.57, "Au 5d": 0.1, "Ga 4s": 0.093, "Ga 4p": 0.56, "Sn 5s": 0.053, "Sn 5p": 0.51}}, "structure": {"cell": {"a": 4.68, "c": 11.361}, "sites": [["Ba", "2a", 0, 0, 0], ["Au", "4e", 0, 0, 0.3748], ["Ga", "2c", 0, 0.5, 0.25], ["Sn", "2d", 0, 0.5, 0.75]], "relaxed_in": "r²SCAN", "starting_structure": "a calculated one from the Alexandria database"}, "ground_state": {"method": "r²SCAN", "program": "our DFT code", "energy_above_hull_meV_per_atom": 43, "magnetic_order": "none"}, "notes_on_the_results": {"notes": ["Within 1.5 eV of the Fermi level the density of states, per eV and atom and averaged over about 0.1 eV, is highest (0.60) at −0.45 eV. It stays above half of that from −2.23 to +1.13 eV, which reaches beyond those 1.5 eV. Within 1.5 eV of the Fermi level it is lowest (0.24) at +1.30 eV.", "The remaining notes are on the crystal's structure and ground state.", "Another structure of this formula, one from OQMD in space group P4/nmm, lies 41 meV per atom below the crystal."]}, "run_times": {"this_property": ["Our DFT code, r²SCAN single point with density of states, 2 runs (5 atoms, 8×8×8 k-mesh, 15×15×15 k-mesh for the density of states): 86 s each on 4 vCPUs (Intel Xeon).", "Of these, the runs added for the analysis of the shells (methods run: r²SCAN) used 5.7 vCPU-minutes.", "Of these, the runs added for the analysis of the Fermi level (methods run: r²SCAN) used 5.7 vCPU-minutes.", "A calculation may also rest on runs that weren't added for it."]}}